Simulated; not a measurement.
{"formula": "SrPbGeO4", "space_group": "P2_12_12_1", "property": "band gap under pressure", "method": {"name": "r²SCAN, from cells of slightly less and more volume with the shape and atoms relaxed, at 0 K", "program": "dft", "known_error": "In our tests of r²SCAN on nine mostly stiff crystals without moments, the gap's dE/d ln V was on average 1.0 eV from the measured one and its dE/dP 7 meV per GPa, though a soft crystal's error per GPa can be many times that."}, "notes": ["The slopes leave out spin–orbit coupling, which can change them.", "The remaining notes are on the crystal's structure and ground state.", "The gap in r²SCAN is typically 20 to 30% too narrow, by our tests.", "With spin–orbit coupling a gap in r²SCAN is usually too narrow, so it needn't be nearer the real one than the gap without."], "caution": "Some of these results are doubtful; see the notes after them.", "structure": {"cell": {"a": 6.008, "b": 7.323, "c": 9.966}, "sites": [["Sr", "4a", 0.0209, 0.2484, 0.2075], ["Pb", "4a", 0.0681, 0.4371, 0.592], ["Ge", "4a", 0.0247, 0.9634, 0.587], ["O", "4a", 0.0458, 0.5607, 0.0693], ["O", "4a", 0.1075, 0.7374, 0.5499], ["O", "4a", 0.2114, 0.4898, 0.8082], ["O", "4a", 0.2493, 0.9455, 0.1738]], "relaxed_in": "r²SCAN", "starting_structure": "a calculated one from the Materials Project"}, "values": {"gap_slope_with_pressure_meV_per_GPa": -1.0, "gap_slope_with_log_volume_eV": 0.06, "least_direct_gap_slope_with_log_volume_eV": -0.81, "hydrostatic_bulk_modulus_GPa": 63.6}, "ground_state": {"method": "r²SCAN", "program": "dft", "energy_above_hull_meV_per_atom": 0, "band_gap_eV": 4.04, "band_gap_with_spin_orbit_eV": 3.73, "magnetic_order": "none"}, "notes_on_the_results": {"notes": ["With 2% less and more volume (steps of 0.02 in ln V), and the shape and atoms relaxed, the pressure changes by +1.35 and −1.19 GPa, which is a bulk modulus of 63.6 GPa. Each 1% of volume changes a by 0.34%, b by 0.43% and c by 0.22%.", "The r²SCAN gap changes by −3 meV when squeezed and by −1 meV when stretched, so dE/d ln V is 0.06 eV and dE/dP is −1.0 meV per GPa. The two sides differ, so that slope is rough.", "The least direct gap changes by +17 meV when squeezed and by −15 meV when stretched, so its dE/d ln V is −0.81 eV and its dE/dP is 12.7 meV per GPa.", "A slope of under 1 eV in the volume is within the method's error, so even its sign is unsure."]}, "run_times": {"this_property": ["r²SCAN relaxation in a fixed cell, 6 runs (28 atoms, 90 k-points): from 39 s (1 step) to 94 s (5 steps) on 16 vCPUs (Intel Xeon), summing to 6.6 min.", "r²SCAN single point with band energies, 3 runs (28 atoms, 24 k-points, bands at 57 k-points): 37 to 54 s each on 16 vCPUs (Intel Xeon), summing to 2.2 min.", "Together these used 2.3 vCPU-hours."]}}